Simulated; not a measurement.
{"material": "amorphous SiO₂/largely crystalline HfO₂ with an oxide layer of 75% Ra and 25% Dy", "family": "dipole layers between amorphous silica and largely crystalline hafnia", "design": {"dopant": "Ra", "codopant": "Dy", "share": 25}, "added_cations_1e14_per_cm2": {"Dy": 1.81, "Ra": 5.44}, "method": "Learned potentials made this structure. NEP89 quenched the two films, and PET-MAD relaxed them, and then, with every mass set to 25 u, melted the middle of the stack at 5000 K, held it at 3200 K for 4.5 ps, cooled it to 1400 K in 9 ps and then to 100 K, and relaxed it. r²SCAN in our DFT code at 500 eV (PAW, Γ point, dipole correction) then relaxed it for up to 12 steps, towards 0.12 eV/Å. Atoms tagged 0 stayed where the potentials put them, and those tagged 2 moved as one body. The undoped stacks' and crystalline oxides' values were calculated beforehand in our DFT code, with the same PAW files. A threshold shift is the vacuum step of a blank, which is the same stack with a layer of HfO₂, less this stack's. The learned potential is poor for open 4f shells, so it melted Y in place of Dy, and only the DFT relaxation tells the two apart. There Dy is trivalent, with its 4f electrons held in the core, so their levels are left out of the gap.", "check_against_measurements": "This method missed its check: for six elements, differences between mean shifts were 0.32 V off, where 0.25 was allowed and predicting no change gives 0.44. That supports a large change's direction, and not its size. The other quantities are unchecked. Measured with Dy alone, in other stacks: about −0.25 V from a 1 nm cap, of which an unknown share reached the interface (Van Elshocht et al., Journal of Vacuum Science and Technology B 27, 209, 2009). No measured shift was compared for Ra.", "limits": "There is no silicon channel, gate metal or fixed charge, and the layer was put at the interface by hand. The potentials have no explicit long-range electrostatics. PET-MAD's energies favour large dipoles more than r²SCAN's do, so it probably exaggerates differences between layers. The slab's free faces can set its gap. The melt's height is fixed by an assumed volume for each oxide, which the added thickness mostly repeats.", "note": "This is one small glass. Its step scatters from glass to glass by 0.6 to 1.2 V, depending on the layer, so only the mean of many is a prediction. A state's shares are as our DFT code divides it among the atoms, and another division would give other shares.", "caution": "Some of these results are doubtful; see the notes after them.", "zero_of_the_shifts": "The blank only adds HfO₂ to HfO₂, which should shift nothing, yet its vacuum step lies 0.26 ± 0.05 V from that of the stack with no layer, for an unknown cause. So the zero of these shifts is unsure by about that much, and those from the blank were mostly more negative than the measured ones.", "threshold_shift_of_all_cells_V": {"mean": -1.025, "standard_error": 0.08, "cells": 124, "mean_from_the_stack_with_no_layer": -0.768}, "r2SCAN": {"vacuum_step_hafnia_less_silica_eV": 0.335, "slab_gap_eV": 3.748, "highest_filled_state_shares": {"Si": 0.0, "O": 0.95, "Hf": 0.05, "Dy": 0.0, "Ra": 0.0}, "lowest_empty_state_shares": {"Si": 0.17, "O": 0.67, "Hf": 0.01, "Dy": 0.1, "Ra": 0.04}, "threshold_shift_V": -1.297, "largest_force_left_eV_per_angstrom": 0.289, "dopants": {"Dy": {"effective_coordination_number": 3.8, "oxygen_bond_angstrom": 2.16, "share_of_its_oxygens_on_Si": 0.86, "share_of_its_oxygens_on_Hf": 0.0}, "Ra": {"effective_coordination_number": 5.68, "oxygen_bond_angstrom": 2.772, "share_of_its_oxygens_on_Si": 0.32, "share_of_its_oxygens_on_Hf": 0.71}}, "Si_O_Si_bridges": 43, "oxygens_on_one_Si": 10, "O_O_bonds": 0}, "structure_from_the_learned_potentials": {"cell_angstrom": [10.5, 10.5, 30.0], "elements": "Si O Si O O Si Si O Si O O O O Si O Si O O O O Si O Si O O Si Si Si O O O O Si O O Si O O O Si O O O Si O Si O O O O O O O Si Si O O O O O O O Si Si Si O Si O O Si O O Hf Hf Hf Hf Hf O O O Hf Hf O Hf Hf O O O O O O Hf O O O O O O Hf Hf O Hf O O O O O O Hf O O O Hf O Hf O Hf Hf O O O O O Hf O Hf O O O O O Hf Hf O Hf Hf O O O O O O O O O Dy O O O Ra Ra O O Ra O Dy Ra O O Ra Ra", "tags": "11110010100100000000010111100001010100101010001010110011000111111111001122212222211122112112121211111212111212122212112122121212122112212111212211111111111111111", "positions_angstrom": [[7.32, 4.82, 9.098], [6.09, 2.441, 11.842], [2.016, 3.045, 13.037], [2.339, 8.47, 15.544], [0.617, 8.298, 5.811], [5.634, 7.336, 8.492], [5.985, 4.071, 11.614], [6.863, 6.361, 8.942], [0.854, 8.86, 15.119], [8.092, 10.269, 7.888], [0.619, 5.64, 5.947], [5.028, 8.021, 9.859], [3.835, 1.949, 5.321], [0.667, 4.243, 6.777], [4.625, 6.351, 7.666], [8.202, 0.136, 6.293], [4.425, 3.103, 7.563], [7.179, 9.641, 5.481], [0.771, 4.534, 8.376], [8.822, 2.155, 8.522], [4.677, 1.736, 8.401], [6.212, 4.148, 10.009], [8.435, 2.931, 7.155], [2.388, 8.566, 9.664], [8.52, 6.746, 11.383], [3.108, 5.425, 11.412], [3.071, 0.839, 10.924], [1.352, 7.004, 6.407], [7.817, 1.752, 6.17], [5.42, 7.312, 5.32], [9.778, 3.491, 6.455], [10.333, 9.176, 10.338], [3.579, 0.453, 5.964], [6.341, 0.048, 12.749], [2.006, 3.444, 6.344], [3.623, 8.341, 10.688], [9.753, 10.49, 5.813], [1.272, 7.04, 8.041], [3.359, 7.076, 11.716], [5.799, 8.831, 5.886], [3.943, 1.657, 9.853], [2.869, 7.014, 5.859], [2.769, 1.77, 12.205], [7.788, 0.97, 8.936], [6.238, 1.427, 8.725], [0.658, 9.84, 6.309], [8.776, 4.718, 9.752], [2.009, 0.063, 5.754], [0.335, 6.119, 10.428], [0.725, 9.852, 7.918], [7.806, 0.574, 10.517], [0.78, 10.453, 14.64], [3.978, 0.544, 7.542], [3.627, 3.347, 6.167], [9.443, 5.499, 10.999], [1.604, 0.445, 10.293], [5.976, 8.555, 7.479], [4.214, 4.76, 5.568], [7.401, 4.099, 7.678], [2.006, 4.498, 12.195], [9.587, 4.478, 12.241], [4.439, 4.592, 11.755], [9.444, 3.166, 13.201], [1.298, 5.837, 9.162], [7.133, 1.195, 12.053], [6.816, 4.8, 12.729], [1.12, 9.588, 9.466], [8.526, 1.88, 12.684], [4.566, 9.791, 5.403], [4.319, 6.324, 6.063], [0.445, 2.481, 13.085], [2.748, 5.505, 9.818], [6.886, 4.408, 23.149], [9.474, 2.655, 24.247], [4.224, 9.657, 24.24], [0.299, 5.964, 20.53], [9.476, 9.654, 24.245], [8.327, 0.908, 24.673], [5.477, 6.156, 22.664], [2.756, 6.157, 22.86], [1.64, 4.408, 23.151], [0.88, 9.558, 20.432], [1.585, 4.406, 21.032], [0.37, 2.682, 20.506], [9.473, 6.153, 24.246], [5.518, 4.41, 24.623], [5.652, 9.764, 18.939], [9.376, 6.263, 16.454], [0.267, 7.91, 24.613], [1.356, 7.735, 21.047], [6.912, 4.476, 20.898], [1.64, 7.908, 23.143], [8.955, 3.122, 17.666], [8.326, 4.408, 24.675], [5.332, 6.391, 18.948], [0.267, 4.403, 24.621], [7.789, 0.341, 17.998], [9.195, 1.721, 20.011], [8.467, 4.564, 16.47], [5.894, 1.004, 17.65], [3.845, 0.814, 17.337], [6.889, 7.903, 23.145], [0.76, 6.58, 18.653], [2.753, 2.66, 22.863], [6.775, 0.572, 20.955], [1.417, 0.922, 21.019], [7.625, 7.948, 18.218], [0.229, 2.65, 22.665], [7.964, 3.243, 19.431], [8.008, 6.154, 22.853], [3.064, 9.511, 20.012], [5.474, 2.666, 22.664], [6.89, 0.908, 23.145], [2.753, 9.658, 22.852], [7.682, 9.788, 19.665], [5.516, 0.909, 24.612], [4.864, 10.108, 20.726], [2.701, 0.927, 18.905], [8.327, 7.9, 24.673], [7.638, 5.215, 18.375], [8.002, 2.659, 22.858], [3.077, 7.911, 24.67], [6.168, 2.749, 18.55], [4.224, 2.659, 24.25], [4.147, 1.375, 20.271], [1.638, 0.907, 23.146], [9.037, 3.626, 14.697], [3.076, 0.906, 24.671], [6.709, 5.345, 15.87], [0.226, 9.659, 22.659], [5.517, 7.908, 24.616], [6.301, 6.771, 17.268], [9.655, 7.571, 17.989], [3.076, 4.411, 24.68], [4.225, 6.158, 24.249], [7.136, 6.345, 20.125], [5.476, 9.653, 22.657], [9.634, 4.273, 20.219], [9.626, 9.203, 19.515], [1.233, 10.141, 18.485], [0.232, 6.153, 22.666], [9.061, 6.808, 20.072], [0.267, 0.903, 24.619], [8.0, 9.655, 22.863], [0.264, 8.173, 13.757], [0.027, 10.132, 12.631], [1.55, 2.539, 18.868], [10.329, 8.712, 16.437], [8.651, 9.31, 12.487], [4.429, 9.918, 14.57], [4.282, 3.957, 20.334], [5.234, 7.92, 16.186], [6.078, 1.233, 15.753], [3.032, 7.801, 17.901], [6.759, 8.17, 20.931], [8.25, 8.71, 10.607], [10.124, 1.015, 16.832], [2.706, 3.158, 14.431], [3.707, 9.847, 11.405], [8.231, 7.135, 13.94], [5.237, 3.446, 14.757]]}, "structure_after_r2SCAN": {"cell_angstrom": [10.5, 10.5, 30.0], "elements": "Si O Si O O Si Si O Si O O O O Si O Si O O O O Si O Si O O Si Si Si O O O O Si O O Si O O O Si O O O Si O Si O O O O O O O Si Si O O O O O O O Si Si Si O Si O O Si O O Hf Hf Hf Hf Hf O O O Hf Hf O Hf Hf O O O O O O Hf O O O O O O Hf Hf O Hf O O O O O O Hf O O O Hf O Hf O Hf Hf O O O O O Hf O Hf O O O O O Hf Hf O Hf Hf O O O O O O O O O Dy O O O Ra Ra O O Ra O Dy Ra O O Ra Ra", "tags": "11110010100100000000010111100001010100101010001010110011000111111111001122212222211122112112121211111212111212122212112122121212122112212111212211111111111111111", "positions_angstrom": [[7.389, 4.849, 9.108], [6.066, 2.312, 11.937], [2.213, 3.022, 13.039], [3.316, 8.255, 15.454], [0.617, 8.298, 5.811], [5.634, 7.336, 8.492], [6.069, 3.97, 11.67], [6.863, 6.361, 8.942], [1.842, 8.734, 15.116], [8.092, 10.269, 7.888], [0.619, 5.64, 5.947], [4.957, 8.019, 9.805], [3.835, 1.949, 5.321], [0.667, 4.243, 6.777], [4.625, 6.351, 7.666], [8.202, 0.136, 6.293], [4.425, 3.103, 7.563], [7.179, 9.641, 5.481], [0.771, 4.534, 8.376], [8.822, 2.155, 8.522], [4.677, 1.736, 8.401], [6.487, 3.999, 10.097], [8.435, 2.931, 7.155], [2.303, 8.543, 9.721], [8.66, 6.896, 11.55], [3.206, 5.395, 11.35], [3.136, 0.823, 10.893], [1.352, 7.004, 6.407], [7.817, 1.752, 6.17], [5.42, 7.312, 5.32], [9.778, 3.491, 6.455], [10.307, 9.309, 10.41], [3.579, 0.453, 5.964], [6.869, -0.138, 12.559], [2.006, 3.444, 6.344], [3.595, 8.315, 10.669], [9.753, 10.49, 5.813], [1.272, 7.04, 8.041], [3.394, 7.034, 11.671], [5.799, 8.831, 5.886], [3.988, 1.696, 9.857], [2.869, 7.014, 5.859], [2.829, 1.687, 12.202], [7.788, 0.97, 8.936], [6.238, 1.427, 8.725], [0.658, 9.84, 6.309], [8.862, 4.93, 9.713], [2.009, 0.063, 5.754], [0.428, 6.202, 10.442], [0.725, 9.852, 7.918], [7.956, 0.714, 10.515], [1.794, 10.347, 14.707], [3.978, 0.544, 7.542], [3.627, 3.347, 6.167], [9.502, 5.649, 11.011], [1.69, 0.466, 10.225], [5.976, 8.555, 7.479], [4.214, 4.76, 5.568], [7.401, 4.099, 7.678], [2.154, 4.445, 12.158], [9.753, 4.566, 12.191], [4.574, 4.608, 11.601], [9.652, 3.258, 13.167], [1.327, 5.838, 9.162], [7.329, 1.291, 12.034], [6.888, 4.645, 12.818], [1.072, 9.615, 9.493], [8.607, 2.106, 12.641], [4.566, 9.791, 5.403], [4.319, 6.324, 6.063], [0.622, 2.49, 13.084], [2.787, 5.467, 9.765], [7.993, 4.288, 23.21], [10.581, 2.535, 24.309], [5.33, 9.537, 24.302], [1.37, 5.843, 20.57], [10.583, 9.534, 24.306], [9.434, 0.788, 24.734], [6.584, 6.036, 22.726], [3.862, 6.037, 22.922], [2.747, 4.288, 23.213], [1.968, 9.416, 20.493], [2.657, 4.283, 21.09], [1.46, 2.559, 20.552], [10.58, 6.033, 24.308], [6.624, 4.29, 24.685], [6.77, 9.67, 18.989], [10.168, 6.086, 16.601], [1.374, 7.79, 24.675], [2.436, 7.598, 21.104], [8.017, 4.359, 21.006], [2.747, 7.788, 23.205], [9.841, 2.984, 17.673], [9.432, 4.288, 24.737], [6.329, 6.416, 19.061], [1.373, 4.283, 24.683], [8.833, 0.239, 17.944], [10.292, 1.569, 20.02], [9.136, 4.433, 16.608], [6.96, 0.95, 17.639], [4.9, 0.584, 17.433], [7.996, 7.783, 23.207], [1.831, 6.461, 18.693], [3.86, 2.54, 22.925], [7.904, 0.464, 21.026], [2.498, 0.792, 21.074], [8.722, 7.867, 18.346], [1.335, 2.53, 22.727], [9.016, 3.109, 19.523], [9.114, 6.034, 22.915], [4.163, 9.386, 20.13], [6.581, 2.546, 22.726], [7.997, 0.788, 23.207], [3.86, 9.538, 22.914], [8.796, 9.74, 19.66], [6.623, 0.789, 24.674], [5.994, 9.953, 20.774], [3.806, 0.79, 19.037], [9.434, 7.78, 24.734], [8.564, 5.084, 18.521], [9.109, 2.539, 22.92], [4.183, 7.791, 24.732], [7.194, 2.599, 18.693], [5.33, 2.539, 24.312], [5.256, 1.228, 20.367], [2.744, 0.787, 23.208], [9.421, 3.783, 14.664], [4.183, 0.786, 24.733], [7.375, 5.304, 16.108], [1.332, 9.539, 22.721], [6.624, 7.788, 24.678], [7.281, 6.86, 17.394], [10.716, 7.431, 18.043], [4.183, 4.291, 24.742], [5.332, 6.038, 24.311], [8.174, 6.24, 20.216], [6.583, 9.533, 22.719], [10.728, 4.127, 20.214], [10.725, 9.082, 19.544], [2.368, 9.974, 18.552], [1.339, 6.033, 22.728], [10.124, 6.648, 20.128], [1.374, 0.783, 24.681], [9.106, 9.535, 22.925], [1.182, 8.134, 13.735], [0.809, 10.094, 12.795], [2.652, 2.408, 18.924], [11.335, 8.528, 16.432], [9.377, 9.474, 13.089], [5.189, 10.026, 14.768], [5.365, 3.845, 20.497], [6.351, 8.097, 16.291], [6.914, 1.499, 15.793], [4.053, 7.812, 17.94], [7.864, 8.087, 21.011], [8.352, 9.039, 11.382], [11.242, 0.94, 16.987], [3.003, 3.168, 14.375], [3.739, 9.826, 11.375], [9.31, 6.992, 14.218], [5.59, 3.656, 14.992]]}, "notes_on_the_results": {"known_limit": "Where our DFT code holds a lanthanide's 4f shell in the core, it uses pslibrary's PAW files with an added f projector. That projector was set by agreement with VASP, so a repeat in VASP isn't wholly independent. "}, "run_times": ["melt and quench of 2 cells with the learned potential PET-MAD, 64 runs (161 atoms): 2,037 to 5,938 s each on 4 vCPUs (AMD EPYC, Intel Xeon).", "r²SCAN relaxation in our DFT code, 127 runs (161 atoms): 320 to 2,757 s each on 16 vCPUs (AMD EPYC, Intel Xeon).", "HSE06 single point in our DFT code, 4 runs (161 atoms): 553 to 1,303 s each on 16 vCPUs (AMD EPYC, Intel Xeon)."]}